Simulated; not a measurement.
{"formula": "RbPuCl6", "space_group": "P-31c", "property": "band gap", "method": {"name": "HSE06, without phonons or spin–orbit coupling", "program": "dft", "known_error": "We have no test on such magnets, and in our tests on four magnetic dioxides of actinides HSE06 missed the measured gap by 0.3 eV on average."}, "notes": ["Whether the gap is direct is judged in the zone of the magnetic cell, which is twice as large as the crystal's primitive cell and folds its bands.", "Spin–orbit coupling, which is left out, splits a partly filled f shell, and may change this gap markedly.", "The remaining notes are on the crystal's structure and ground state.", "A partly filled 5f shell has several states in r²SCAN, and a calculation can end in one that is up to 0.1 eV per atom above the lowest, with another gap and another ranking of the magnetic orders.", "r²SCAN puts the filled 5f levels of plutonium too high and the empty ones too low, so the real gap may be much wider than r²SCAN's, as it was by 1.5 to 2 eV in our tests of three dioxides.", "r²SCAN+rVV10 can choose the wrong magnetic order, or give one to a crystal that really has none."], "caution": "The crystal's structure or ground state is in some doubt; see the notes after the results.", "structure": {"cell": {"a": 6.833, "c": 12.62}, "sites": [["Rb", "2c", "1/3", "2/3", 0.25], ["Pu", "2b", 0, 0, 0], ["Cl", "12i", 0.0806, 0.3332, 0.6139]], "relaxed_in": "r²SCAN+rVV10", "starting_structure": "a calculated one from the Alexandria database"}, "values": {"band_gap_eV": 2.32, "gap_type": "indirect", "least_direct_gap_eV": 2.37, "band_gap_with_spin_orbit_eV": null}, "ground_state": {"method": "r²SCAN+rVV10", "program": "dft", "energy_above_hull_meV_per_atom": 60, "band_gap_eV": 1.25, "band_gap_with_spin_orbit_eV": 1.26, "magnetic_order": "antiferromagnetic"}, "notes_on_the_results": {"notes": ["HSE06 with spin–orbit coupling isn't set up here for magnets. The change that the coupling makes in r²SCAN+rVV10 would leave a gap of 2.33 eV, but what it does to this partly filled shell there needn't hold in HSE06.", "The remaining notes are on the crystal's structure and ground state.", "The ground state's moments on plutonium are the spins alone, without the orbital moments that spin–orbit coupling brings. The real moments on plutonium, and their order, may be quite different, or they may vanish."]}, "run_times": {"this_property": ["HSE06 single point with band energies, with its SCF unconverged, 2 runs (32 atoms, 6 k-points, bands at 7 k-points, spin-polarised): 3.1 to 4.5 min each on 32 vCPUs (Intel Xeon).", "PBEsol+U single point, 2 runs (32 atoms, 4 k-points, spin-polarised): 42 s to 2.3 min each on 4 vCPUs (Intel Xeon).", "PBEsol+U search for the lowest filling of the orbitals (32 atoms, 4 k-points, spin-polarised, light settings): 5.0 min on 4 vCPUs (Intel Xeon).", "HSE06 single point with band energies (32 atoms, 6 k-points, bands at 7 k-points, spin-polarised): 19 min on 32 vCPUs (Intel Xeon).", "Together these used 15 vCPU-hours."]}}